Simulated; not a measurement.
{"formula": "PrSn2", "space_group": "Cmmm", "property": "surface energy and work function", "of": {"face": "(1 1 0)", "terminations": ["Sn, with Pr at 0.72 Å beneath it as cut", "Sn, with Sn at 0.83 Å and Pr at 1.55 Å beneath it as cut"]}, "method": {"name": "r²SCAN on a slab", "program": "our DFT code", "known_error": "In our r²SCAN tests, work functions were 0.2 eV too low on average and up to 0.7 (37 faces of 16 crystals), and five elements' mean surface energies within 21% of measurement; compounds' are untested."}, "notes": ["The surface stress is rough: in our test on one face of a metal, it went from 0.8 to 1.9 N/m with the mesh and the thickness.", "The cut breaks 15.1 Pr–Sn (3.28 to 3.30 Å) and 7.6 Sn–Sn (2.99 to 3.20 Å) bonds per nm², for the two new faces together.", "The slab's two sides differ, so its energy and stress are their means, and any pair of numbers is in the order of the terminations.", "The slab is bare and stoichiometric. A learned potential (PET-OMat) chose its cut and starting positions, from which r²SCAN relaxed it, with its middle held. A reconstruction may have been missed, and no other thickness was tried.", "The values leave out spin–orbit coupling.", "The remaining notes are on the crystal's structure and ground state.", "Pr is calculated as trivalent, with its 4f electrons held in the core, so their moment and levels are left out. Its PAW file is pslibrary's, regenerated with an added f projector that was set by agreement with VASP.", "The ground state's values with spin–orbit coupling are our DFT code's without it, plus the changes that VASP finds in r²SCAN, since our DFT code can't add it with our PAW files that hold 4f electrons in the core."], "caution": "Some of these results are doubtful; see the notes after them.", "structure": {"cell": {"a": 4.484, "b": 16.769, "c": 4.571}, "sites": [["Pr", "4i", 0, 0.3574, 0], ["Sn", "2a", 0, 0, 0], ["Sn", "2c", 0.5, 0, 0.5], ["Sn", "4j", 0, 0.1912, 0.5]], "relaxed_in": "r²SCAN", "starting_structure": "a calculated one from the Materials Project", "slab": {"atoms": 24, "thickness_A": 17.3, "surface_cell": {"a": 4.57, "b": 8.68, "gamma": 90.0}}}, "values": {"mean_surface_energy_J_per_m2": 0.84, "work_function_eV": [3.89, 4.22], "mean_tensile_surface_stress_averaged_over_directions_N_per_m": 1.3, "outer_atoms_move_out_from_slab_middle_A": [{"Sn": -0.06}, {"Sn": 0.2}]}, "ground_state": {"method": "r²SCAN", "program": "our DFT code", "energy_above_hull_meV_per_atom": 0, "magnetic_order_without_4f_moments": "none"}, "notes_on_the_results": {"notes": ["Another cut of this face, which the learned potential puts about as low or lower, wasn't calculated to the end or failed a check."]}, "run_times": {"this_property": ["The learned potential PET-OMat, first guess at the structure, which DFT may not use (6 atoms): 7 s on 4 vCPUs (Intel Xeon).", "The learned potential PET-OMat, screening and relaxations of candidate slabs, 3 runs (at most 112 atoms): from 46 s (1 face) to 4.0 min (14 faces) on 16 vCPUs, summing to 6.7 min.", "Our DFT code, r²SCAN relaxation in a fixed cell, 6 runs (cell with vacuum): from 9 s (12 atoms, 72 k-points, 5 steps) to 3.4 min (48 atoms, 24 k-points, 10 steps) on 16 vCPUs, summing to 8.2 min.", "Our DFT code, r²SCAN single point, 11 runs: from 22 s (6 atoms, 1,260 k-points) to 3.9 min (48 atoms, 48 k-points, cell with vacuum) on 16 vCPUs (Intel Xeon), summing to 12 min.", "Together these used 7.2 vCPU-hours.", "These runs were for 6 cuts of its faces together."]}}